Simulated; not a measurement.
{"formula": "Fe(C12H12N2)(SCN)4", "space_group": "P2_1/c", "property": "a calculation that gave no result", "of": {"calculation": "magnetocrystalline anisotropy", "settings": {"functional": "r2SCAN", "self-consistent": false}}, "method": {"name": "magnetocrystalline anisotropy, for the crystal as relaxed in r²SCAN+rVV10", "program": "dft"}, "notes": ["The remaining notes are on the crystal's structure and ground state.", "Without a U, r²SCAN+rVV10 can turn an insulating salt or complex with moments into a metal.", "r²SCAN+rVV10 can give a metal moments that are too large, or that the real one lacks, and can choose the wrong order."], "caution": "The crystal's structure or ground state is in some doubt; see the notes after the results.", "structure": {"cell": {"a": 5.685, "b": 11.317, "c": 14.687, "beta": 94.76}, "sites": [["Fe", "2a", 0, 0, 0], ["C", "4e", 0.0476, 0.0221, 0.5404], ["C", "4e", 0.0761, 0.6605, 0.6807], ["C", "4e", 0.2571, 0.5219, 0.0909], ["C", "4e", 0.3274, 0.0293, 0.6762], ["C", "4e", 0.396, 0.6153, 0.061], ["C", "4e", 0.41, 0.153, 0.3852], ["C", "4e", 0.4776, 0.6227, 0.4451], ["C", "4e", 0.4795, 0.0127, 0.2719], ["N", "4e", 0.0285, 0.5942, 0.6201], ["N", "4e", 0.2883, 0.5897, 0.4588], ["N", "4e", 0.3516, 0.1015, 0.3037], ["H", "4e", 0.0369, 0.5955, 0.9276], ["H", "4e", 0.2094, 0.1342, 0.2639], ["H", "4e", 0.2271, 0.1018, 0.7015], ["H", "4e", 0.354, 0.6593, -0.0037], ["H", "4e", 0.2965, 0.2237, 0.405], ["H", "4e", 0.421, 0.5204, 0.7049], ["S", "4e", 0.1429, 0.7485, 0.766], ["S", "4e", 0.2599, 0.1689, 0.0752]], "relaxed_in": "r²SCAN+rVV10", "starting_structure": "a measured one from the Crystallography Open Database"}, "ground_state": {"method": "r²SCAN+rVV10", "program": "dft", "energy_above_hull_meV_per_atom": 243, "magnetic_order": "ferromagnetic", "kind_of_order_is_decided_in_this_method": false}, "notes_on_the_results": {"notes": ["The anisotropy is not settled, since the spins' response to spin–orbit coupling comes out unstable. An unstable response may be the method's fault, or the calculated collinear order may be no minimum.", "The remaining notes are on the crystal's structure and ground state.", "The magnetic order is undecided, since the lowest states are too close to rank with confidence.", "The ground state's Fermi level lies about 0.4 eV above a gap of about 0.8 eV, with 2 electrons between them for every 78 atoms, and about 1.0 eV below a gap of about 0.6 eV, with 8 holes between them for every 78 atoms."]}, "run_times": {"this_calculation": ["r²SCAN single point with force-theorem magnetic anisotropy, stopped by an error, 2 runs (78 atoms, 48 k-points, spin-polarised): 9.6 to 11 min each on 16 vCPUs (AMD EPYC).", "r²SCAN single point with force-theorem magnetic anisotropy, stopped by an error (78 atoms, 48 k-points, spin-polarised): 11 min on 32 vCPUs (AMD EPYC).", "Together these used 12 vCPU-hours."]}}